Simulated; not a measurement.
{"material": "amorphous SiO₂/largely crystalline HfO₂ with an oxide layer of Po, at 10.9×10¹⁴ cations/cm²", "family": "thinner and thicker dipole layers between amorphous silica and largely crystalline hafnia", "design": {"dopant": "Po", "codopant": null, "share": 50, "cations": 12}, "added_cations_1e14_per_cm2": {"Po": 10.88}, "method": "Learned potentials made this structure. NEP89 quenched the two films, and PET-MAD relaxed them, and then, with every mass set to 25 u, melted the middle of the stack at 5000 K, held it at 3200 K for 4.5 ps, cooled it to 1400 K in 9 ps and then to 100 K, and relaxed it. r²SCAN at 500 eV (PAW, Γ point, dipole correction) then relaxed it for up to 12 steps, towards 0.12 eV/Å. Atoms tagged 0 stayed where the potentials put them, and those tagged 2 moved as one body. The undoped stacks' and crystalline oxides' values were calculated beforehand in the DFT code, with the same PAW files. A threshold shift is the vacuum step of a blank, which is the same stack with a layer of HfO₂, less this stack's. The blank's layer has as many cations as this one. What HSE06 adds to the blank is taken from a blank with eight. No cell was tested for whether bonds still join the silica to the hafnia.", "check_against_measurements": "At this dose the method failed its check. With La, Al and Y, mean shifts from the blank were 0.37 V off, where predicting no shift gives 0.29, though the three came out in the measured order. From the stack with no layer, which wasn't the check's zero, they were 0.20 V off. The measured values were interpolated or scaled from other doses, and the other elements and quantities are unchecked at this one. No measured shift was compared for Po.", "limits": "There is no silicon channel, gate metal or fixed charge, and the layer was put at the interface by hand. The potentials have no explicit long-range electrostatics. PET-MAD's energies favour large dipoles more than r²SCAN's do, so it probably exaggerates differences between layers. The slab's free faces can set its gap. The melt's height is fixed by an assumed volume for each oxide, which the added thickness mostly repeats.", "note": "This is one small glass. Its step scatters from glass to glass by 0.6 to 1.2 V, depending on the layer, so only the mean of many is a prediction. A state's shares are as the DFT code divides it among the atoms, and another division would give other shares.", "zero_of_the_shifts": "The blank only adds HfO₂ to HfO₂, which should shift nothing, yet its vacuum step lies 0.41 ± 0.05 V from that of the stack with no layer, for an unknown cause. So the zero of these shifts is unsure by about that much, and those from the blank were mostly more negative than the measured ones.", "threshold_shift_of_all_cells_V": {"mean": -0.994, "standard_error": 0.062, "cells": 125, "mean_from_the_stack_with_no_layer": -0.578}, "r2SCAN": {"vacuum_step_hafnia_less_silica_eV": -0.275, "slab_gap_eV": 2.732, "highest_filled_state_shares": {"O": 0.95, "Si": 0.0, "Hf": 0.05, "Po": 0.0}, "lowest_empty_state_shares": {"O": 0.5, "Si": 0.03, "Hf": 0.01, "Po": 0.46}, "threshold_shift_V": -0.794, "largest_force_left_eV_per_angstrom": 0.106, "dopants": {"Po": {"effective_coordination_number": 3.99, "oxygen_bond_angstrom": 2.102, "share_of_its_oxygens_on_Si": 0.32, "share_of_its_oxygens_on_Hf": 0.54}}, "Si_O_Si_bridges": 43, "oxygens_on_one_Si": 11, "O_O_bonds": 0}, "HSE06_on_that_structure": {"vacuum_step_hafnia_less_silica_eV": -0.295, "slab_gap_eV": 3.681}, "structure_from_the_learned_potentials": {"cell_angstrom": [10.5, 10.5, 31.0], "elements": "O O Si O Si O Si O O O O Si O Si O O Si O O O O O O Si O O O O Si O O O Si Si Si O O Si O O Si O Si O O Si Si O O Si O Si Si O Si Si O O O O O O O O O O O Si O O Si Si O O Hf Hf O O O Hf Hf O O O O Hf Hf O Hf O Hf Hf O O O O O O O Hf Hf O O O O O O O O O Hf Hf O O O Hf Hf O O Hf O Hf O O O O Hf O Hf Hf O Hf Hf O O O O O Hf O Hf O O O O Po Po Po O Po Po O Po O O O O O O Po O O O O O O Po O Po O O O O Po O O Po O O Po", "tags": "000011001110110101010000001100001000010110110011101011110100011001001010111221221112122122212111212211112111122112121222212221112221122212121221111111111111111111111111111111111111", "positions_angstrom": [[2.664, 7.051, 7.527], [5.564, 3.476, 7.999], [6.219, 0.589, 7.028], [2.446, 10.055, 8.938], [5.77, 4.767, 13.272], [5.465, 8.405, 11.548], [6.163, 3.412, 6.498], [1.375, 8.033, 5.494], [7.857, 7.438, 12.576], [6.565, 6.476, 10.008], [0.038, 6.927, 12.287], [8.824, 4.387, 7.316], [4.124, 8.35, 20.052], [1.21, 3.428, 14.177], [7.292, 1.156, 8.141], [9.948, 4.192, 11.662], [5.41, 6.345, 6.005], [4.054, 6.994, 9.945], [6.736, 7.254, 5.695], [0.103, 10.42, 9.945], [0.376, 8.959, 7.746], [8.032, 5.595, 7.996], [9.531, 3.603, 8.556], [0.558, 3.048, 8.578], [3.46, 4.846, 8.577], [6.916, 9.828, 6.294], [5.194, 5.816, 12.167], [3.989, 1.312, 12.188], [0.179, 8.973, 6.147], [4.008, 6.889, 5.31], [3.392, 2.081, 8.599], [5.607, 4.732, 5.681], [1.033, 4.097, 11.323], [7.649, 8.38, 6.486], [3.836, 6.4, 8.454], [9.908, 4.815, 6.176], [5.872, 1.86, 6.032], [1.461, 7.052, 11.456], [5.21, 6.528, 7.603], [1.292, 8.055, 10.177], [9.417, 0.138, 10.98], [7.77, 8.082, 8.096], [5.349, 6.884, 10.95], [9.046, 7.082, 10.142], [9.162, 8.438, 5.848], [3.307, 0.58, 7.976], [7.851, 6.799, 9.064], [2.575, 7.632, 12.493], [7.881, 10.109, 10.346], [0.934, 4.253, 6.07], [8.777, 1.771, 10.345], [4.21, 3.451, 8.862], [7.416, 1.076, 9.757], [1.157, 4.892, 14.901], [1.024, 9.317, 9.181], [4.999, 2.355, 11.499], [0.987, 2.714, 5.448], [4.435, 3.45, 10.466], [1.383, 4.032, 7.599], [1.86, 5.415, 5.437], [4.829, 0.07, 7.724], [1.198, 3.09, 10.056], [6.121, 1.538, 10.616], [2.594, 0.757, 6.521], [7.766, 3.491, 6.516], [8.827, 8.434, 17.12], [0.278, 0.039, 5.641], [2.464, 6.873, 5.907], [5.659, 3.241, 12.699], [0.528, 1.597, 7.83], [9.212, 7.61, 11.66], [1.073, 1.298, 6.3], [7.38, 4.918, 13.461], [2.544, 10.126, 14.049], [9.175, 5.204, 21.394], [2.392, 8.755, 25.269], [0.921, 8.758, 23.875], [3.567, 4.271, 17.083], [8.892, 8.766, 23.668], [2.394, 1.753, 25.268], [8.861, 8.897, 21.475], [9.909, 5.414, 19.451], [2.131, 6.553, 21.278], [1.246, 0.006, 25.689], [10.188, 10.394, 22.041], [2.393, 5.251, 25.266], [10.309, 3.504, 24.153], [6.126, 7.32, 18.196], [7.646, 5.256, 25.253], [3.691, 7.004, 25.639], [5.056, 7.005, 24.163], [3.756, 2.058, 21.272], [3.69, 0.004, 25.644], [5.027, 3.536, 21.987], [5.481, 1.926, 20.053], [7.922, 4.271, 15.995], [8.892, 1.755, 23.671], [7.904, 0.413, 20.998], [0.924, 5.254, 23.87], [5.054, 0.005, 24.166], [3.536, 5.237, 21.666], [4.039, 7.005, 16.423], [4.709, 0.24, 21.938], [0.562, 8.057, 16.141], [3.638, 8.759, 23.683], [5.002, 9.75, 16.204], [2.708, 0.094, 19.596], [9.778, 7.049, 22.028], [9.525, 9.193, 11.855], [6.168, 8.756, 23.87], [5.057, 3.504, 24.162], [1.348, 1.393, 18.561], [10.255, 3.596, 22.067], [6.17, 1.753, 23.876], [4.919, 6.76, 22.056], [10.311, 7.005, 24.152], [5.834, 7.042, 20.26], [8.943, 7.008, 25.621], [6.5, 0.003, 25.688], [7.645, 8.756, 25.254], [8.896, 5.257, 23.668], [6.716, 8.773, 16.806], [1.246, 3.505, 25.69], [8.941, 0.008, 25.631], [3.642, 1.752, 23.682], [5.657, 9.935, 18.6], [9.251, 4.118, 17.83], [0.362, 10.408, 17.607], [7.648, 1.754, 25.259], [10.308, 0.008, 24.156], [3.69, 3.501, 25.638], [6.053, 10.465, 20.517], [9.384, 1.782, 21.498], [6.17, 5.256, 23.868], [6.501, 3.509, 25.684], [1.248, 7.002, 25.684], [9.297, 8.263, 19.707], [8.941, 3.507, 25.624], [10.273, 7.316, 18.277], [3.642, 5.251, 23.682], [6.371, 3.772, 20.234], [0.924, 1.756, 23.874], [6.502, 7.007, 25.682], [6.854, 8.6, 21.053], [1.787, 3.532, 12.654], [7.338, 2.025, 16.213], [3.557, 9.585, 12.238], [3.725, 9.448, 17.968], [2.918, 0.7, 16.967], [3.674, 0.987, 15.049], [9.763, 9.904, 16.042], [7.727, 1.477, 14.335], [2.277, 8.566, 20.944], [9.364, 5.921, 16.995], [5.045, 9.679, 13.647], [7.603, 9.019, 14.847], [7.279, 5.692, 20.755], [1.508, 6.132, 17.4], [10.479, 1.686, 19.888], [5.35, 5.485, 16.702], [9.801, 0.972, 12.386], [4.75, 5.187, 19.876], [7.802, 0.094, 16.913], [2.93, 2.551, 19.291], [1.468, 8.122, 19.15], [0.829, 3.373, 17.886], [2.046, 6.693, 15.527], [4.979, 4.862, 14.689], [2.365, 4.523, 18.654], [9.2, 2.262, 16.918], [2.08, 2.344, 14.996], [10.121, 3.014, 14.186], [7.991, 3.275, 21.21], [7.047, 9.408, 12.966], [2.502, 3.546, 21.612], [6.758, 6.854, 15.684], [8.793, 2.74, 12.64], [7.397, 3.785, 18.53], [1.695, 5.532, 10.938], [8.472, 5.957, 14.979]]}, "structure_after_r2SCAN": {"cell_angstrom": [10.5, 10.5, 31.0], "elements": "O O Si O Si O Si O O O O Si O Si O O Si O O O O O O Si O O O O Si O O O Si Si Si O O Si O O Si O Si O O Si Si O O Si O Si Si O Si Si O O O O O O O O O O O Si O O Si Si O O Hf Hf O O O Hf Hf O O O O Hf Hf O Hf O Hf Hf O O O O O O O Hf Hf O O O O O O O O O Hf Hf O O O Hf Hf O O Hf O Hf O O O O Hf O Hf Hf O Hf Hf O O O O O Hf O Hf O O O O Po Po Po O Po Po O Po O O O O O O Po O O O O O O Po O Po O O O O Po O O Po O O Po", "tags": "000011001110110101010000001100001000010110110011101011110100011001001010111221221112122122212111212211112111122112121222212221112221122212121221111111111111111111111111111111111111", "positions_angstrom": [[2.664, 7.051, 7.527], [5.564, 3.476, 7.999], [6.219, 0.589, 7.028], [2.446, 10.055, 8.938], [5.758, 4.713, 13.213], [5.462, 8.38, 11.544], [6.163, 3.412, 6.498], [1.375, 8.033, 5.494], [7.86, 7.434, 12.535], [6.586, 6.466, 9.998], [0.05, 6.946, 12.286], [8.824, 4.387, 7.316], [4.129, 8.42, 19.997], [1.221, 3.406, 14.129], [7.292, 1.156, 8.141], [9.94, 4.218, 11.598], [5.41, 6.345, 6.005], [4.054, 7.006, 9.935], [6.736, 7.254, 5.695], [0.139, 10.407, 9.955], [0.376, 8.959, 7.746], [8.032, 5.595, 7.996], [9.531, 3.603, 8.556], [0.558, 3.048, 8.578], [3.46, 4.846, 8.577], [6.916, 9.828, 6.294], [5.17, 5.78, 12.126], [3.904, 1.27, 11.997], [0.179, 8.973, 6.147], [4.008, 6.889, 5.31], [3.392, 2.081, 8.599], [5.607, 4.732, 5.681], [1.018, 4.093, 11.297], [7.649, 8.38, 6.486], [3.836, 6.4, 8.454], [9.908, 4.815, 6.176], [5.872, 1.86, 6.032], [1.476, 7.046, 11.455], [5.21, 6.528, 7.603], [1.3, 8.052, 10.166], [9.423, 0.161, 10.988], [7.77, 8.082, 8.096], [5.347, 6.868, 10.944], [9.059, 7.084, 10.119], [9.162, 8.438, 5.848], [3.307, 0.58, 7.976], [7.855, 6.798, 9.065], [2.589, 7.627, 12.475], [7.891, 10.107, 10.338], [0.934, 4.253, 6.07], [8.801, 1.754, 10.312], [4.21, 3.451, 8.862], [7.441, 1.07, 9.751], [1.387, 4.875, 14.796], [1.022, 9.32, 9.184], [4.977, 2.322, 11.454], [0.987, 2.714, 5.448], [4.469, 3.469, 10.446], [1.383, 4.032, 7.599], [1.86, 5.415, 5.437], [4.829, 0.07, 7.724], [1.212, 3.079, 10.037], [6.15, 1.527, 10.621], [2.594, 0.757, 6.521], [7.766, 3.491, 6.516], [8.739, 8.422, 17.062], [0.278, 0.039, 5.641], [2.464, 6.873, 5.907], [5.604, 3.17, 12.688], [0.528, 1.597, 7.83], [9.223, 7.623, 11.646], [1.073, 1.298, 6.3], [7.375, 4.882, 13.349], [2.54, 10.06, 13.993], [9.202, 5.254, 21.283], [2.447, 8.809, 25.117], [0.976, 8.812, 23.723], [3.642, 4.208, 17.022], [8.947, 8.82, 23.516], [2.449, 1.807, 25.116], [8.93, 8.967, 21.334], [9.939, 5.442, 19.29], [2.159, 6.578, 21.2], [1.301, 0.06, 25.537], [10.253, 10.455, 21.882], [2.448, 5.305, 25.114], [10.365, 3.558, 24.001], [5.932, 7.391, 18.016], [7.702, 5.31, 25.101], [3.746, 7.058, 25.486], [5.111, 7.059, 24.011], [3.813, 2.093, 21.154], [3.745, 0.058, 25.492], [5.07, 3.598, 21.832], [5.514, 1.98, 19.902], [7.814, 4.349, 15.914], [8.948, 1.809, 23.519], [7.961, 0.472, 20.837], [0.98, 5.308, 23.718], [5.109, 0.059, 24.013], [3.59, 5.269, 21.536], [3.936, 6.976, 16.19], [4.786, 0.281, 21.78], [0.605, 8.22, 16.196], [3.693, 8.813, 23.531], [4.919, 9.757, 16.064], [2.669, 0.071, 19.489], [9.827, 7.099, 21.869], [9.506, 9.199, 11.858], [6.223, 8.81, 23.717], [5.112, 3.558, 24.01], [1.331, 1.406, 18.459], [10.296, 3.666, 21.908], [6.225, 1.807, 23.724], [4.98, 6.804, 21.894], [10.366, 7.06, 23.999], [5.86, 7.09, 20.131], [8.998, 7.062, 25.469], [6.555, 0.057, 25.535], [7.7, 8.811, 25.102], [8.951, 5.311, 23.516], [6.629, 8.847, 16.658], [1.301, 3.559, 25.537], [8.996, 0.062, 25.479], [3.697, 1.806, 23.53], [5.611, 10.003, 18.463], [9.285, 4.175, 17.692], [0.19, 10.468, 17.66], [7.703, 1.808, 25.107], [10.363, 0.062, 24.004], [3.745, 3.555, 25.486], [6.114, 10.53, 20.354], [9.405, 1.846, 21.389], [6.225, 5.31, 23.716], [6.556, 3.563, 25.532], [1.304, 7.057, 25.532], [9.563, 8.403, 19.604], [8.996, 3.561, 25.472], [10.356, 7.355, 18.138], [3.697, 5.305, 23.53], [6.407, 3.827, 20.101], [0.979, 1.81, 23.722], [6.557, 7.061, 25.53], [6.943, 8.646, 20.796], [1.76, 3.45, 12.587], [7.316, 2.09, 16.164], [3.543, 9.607, 12.204], [3.668, 9.383, 17.987], [2.793, 0.597, 16.882], [3.623, 0.917, 15.058], [9.7, 9.921, 16.068], [7.698, 1.589, 14.275], [2.254, 8.556, 20.864], [9.46, 5.944, 16.778], [5.076, 9.824, 13.518], [7.589, 9.092, 14.739], [7.324, 5.753, 20.545], [1.547, 6.123, 17.278], [10.517, 1.82, 19.791], [5.296, 5.532, 16.609], [9.77, 0.992, 12.397], [4.765, 5.235, 19.708], [7.721, 0.154, 16.826], [2.954, 2.54, 19.164], [1.647, 8.078, 18.991], [0.848, 3.375, 17.72], [1.99, 6.739, 15.417], [5.002, 4.813, 14.639], [2.386, 4.472, 18.547], [9.187, 2.315, 16.778], [1.988, 2.229, 14.912], [10.084, 3.197, 14.152], [8.005, 3.343, 21.104], [7.04, 9.405, 12.862], [2.554, 3.6, 21.43], [6.711, 6.902, 15.557], [8.794, 2.781, 12.629], [7.431, 3.801, 18.389], [1.704, 5.528, 10.939], [8.388, 5.987, 14.882]]}, "run_times": ["melt and quench of 2 cells with the learned potential PET-MAD, 64 runs (180 atoms): 2,282 to 5,614 s each on 4 vCPUs (AMD EPYC, Intel Xeon).", "r²SCAN relaxation, 125 runs (180 atoms): 620 to 2,383 s each on 16 vCPUs (AMD EPYC, Intel Xeon).", "HSE06 single point, 4 runs (180 atoms): 995 to 1,113 s each on 16 vCPUs (AMD EPYC)."]}